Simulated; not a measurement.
{"material": "amorphous SiO₂/largely crystalline HfO₂ with an oxide layer of 75% Be and 25% Ce", "family": "dipole layers between amorphous silica and largely crystalline hafnia", "design": {"dopant": "Be", "codopant": "Ce", "share": 25}, "added_cations_1e14_per_cm2": {"Be": 5.44, "Ce": 1.81}, "method": "Learned potentials made this structure. NEP89 quenched the two films, and PET-MAD relaxed them, and then, with every mass set to 25 u, melted the middle of the stack at 5000 K, held it at 3200 K for 4.5 ps, cooled it to 1400 K in 9 ps and then to 100 K, and relaxed it. r²SCAN at 500 eV (PAW, Γ point, dipole correction) then relaxed it for up to 12 steps, towards 0.12 eV/Å. Atoms tagged 0 stayed where the potentials put them, and those tagged 2 moved as one body. The undoped stacks' and crystalline oxides' values were calculated beforehand in the DFT code, with the same PAW files. A threshold shift is the vacuum step of a blank, which is the same stack with a layer of HfO₂, less this stack's.", "check_against_measurements": "This method missed its check: for six elements, differences between mean shifts were 0.32 V off, where 0.25 was allowed and predicting no change gives 0.44. That supports a large change's direction, and not its size. The other quantities are unchecked. No measured shift was compared for Be. No measured shift was compared for Ce.", "limits": "There is no silicon channel, gate metal or fixed charge, and the layer was put at the interface by hand. The potentials have no explicit long-range electrostatics. PET-MAD's energies favour large dipoles more than r²SCAN's do, so it probably exaggerates differences between layers. The slab's free faces can set its gap. The melt's height is fixed by an assumed volume for each oxide, which the added thickness mostly repeats.", "note": "This is one small glass. Its step scatters from glass to glass by 0.6 to 1.2 V, depending on the layer, so only the mean of many is a prediction. A state's shares are as the DFT code divides it among the atoms, and another division would give other shares.", "zero_of_the_shifts": "The blank only adds HfO₂ to HfO₂, which should shift nothing, yet its vacuum step lies 0.26 ± 0.05 V from that of the stack with no layer, for an unknown cause. So the zero of these shifts is unsure by about that much, and those from the blank were mostly more negative than the measured ones. This layer's mean shift is negative from the blank and positive from the stack with no layer, so the calculation doesn't show which way it moves a threshold.", "threshold_shift_of_all_cells_V": {"mean": -0.1, "standard_error": 0.067, "cells": 124, "mean_from_the_stack_with_no_layer": 0.153}, "r2SCAN": {"vacuum_step_hafnia_less_silica_eV": -2.263, "slab_gap_eV": 1.978, "highest_filled_state_shares": {"O": 0.93, "Si": 0.02, "Hf": 0.01, "Be": 0.01, "Ce": 0.02}, "lowest_empty_state_shares": {"O": 0.04, "Si": 0.0, "Hf": 0.0, "Be": 0.0, "Ce": 0.96}, "threshold_shift_V": 0.561, "largest_force_left_eV_per_angstrom": 0.123, "dopants": {"Be": {"effective_coordination_number": 3.6, "oxygen_bond_angstrom": 1.615, "share_of_its_oxygens_on_Si": 0.62, "share_of_its_oxygens_on_Hf": 0.31}, "Ce": {"effective_coordination_number": 3.78, "oxygen_bond_angstrom": 2.146, "share_of_its_oxygens_on_Si": 0.22, "share_of_its_oxygens_on_Hf": 0.67}}, "Si_O_Si_bridges": 40, "oxygens_on_one_Si": 16, "O_O_bonds": 0}, "structure_from_the_learned_potentials": {"cell_angstrom": [10.5, 10.5, 28.0], "elements": "O O O O O Si Si Si Si O Si Si O O O O O O O O Si Si O O Si Si O O O O Si O O Si Si O O Si O O Si Si Si Si O Si O O O O O O Si Si O O O Si O O O O O Si O O O O O Si O O Hf O Hf Hf Hf Hf O O O O O O O O O O O Hf O O O O O O O O O O O O O O Hf Hf Hf O O O O O Hf Hf Hf O O O O O Hf Hf Hf Hf Hf Hf O Hf O Hf Hf O O O O O Hf Hf O O Hf O O O O O O O Be O Ce Be Ce O Be Be O O O Be O Be", "tags": "011010011110010011100101011000111100001111111011100001110000000000111001221111211121211221222121121212211212212121211212122122221122111121222112111111111111111111", "positions_angstrom": [[1.5, 6.109, 8.623], [0.25, 1.482, 11.732], [0.106, 7.796, 10.314], [9.453, 1.032, 5.296], [9.598, 4.628, 16.5], [4.208, 8.184, 6.302], [9.647, 2.476, 6.091], [8.335, 4.84, 15.466], [9.942, 8.077, 11.797], [3.855, 9.29, 10.596], [7.205, 4.045, 9.556], [3.072, 6.487, 8.49], [7.533, 4.379, 7.993], [9.644, 9.655, 11.884], [8.498, 3.562, 5.678], [2.8, 2.696, 7.616], [2.187, 1.508, 9.887], [0.703, 3.658, 10.318], [1.55, 8.639, 17.078], [9.347, 2.106, 7.654], [7.524, 4.675, 6.406], [9.85, 4.476, 10.675], [7.769, 8.031, 7.735], [4.47, 4.708, 11.826], [6.704, 9.218, 7.765], [0.088, 6.781, 8.994], [2.182, 7.111, 15.112], [3.265, 4.152, 5.531], [8.193, 6.123, 6.022], [9.105, 8.671, 5.495], [1.399, 2.373, 11.007], [6.935, 5.144, 12.689], [9.338, 0.522, 9.734], [6.575, 1.829, 11.382], [9.963, 10.041, 5.808], [0.976, 9.902, 5.288], [5.645, 8.907, 6.58], [2.952, 1.328, 8.48], [6.356, 2.703, 10.004], [2.39, 2.886, 12.165], [6.996, 8.616, 15.368], [3.841, 7.781, 11.234], [9.434, 0.633, 11.324], [5.749, 5.628, 11.616], [9.639, 5.618, 9.536], [2.338, 2.895, 6.059], [8.054, 1.291, 11.794], [3.493, 6.754, 10.016], [5.296, 7.2, 11.746], [3.351, 7.867, 7.655], [0.69, 3.065, 5.927], [9.98, 10.101, 7.43], [4.397, 5.188, 6.17], [4.966, 10.224, 9.918], [5.98, 9.193, 9.203], [6.115, 9.982, 15.46], [5.934, 4.643, 5.966], [2.359, 10.478, 5.904], [3.961, 5.355, 7.738], [3.424, 9.337, 5.482], [2.252, 0.192, 7.536], [2.692, 1.472, 5.309], [4.458, 0.77, 8.744], [8.807, 7.499, 6.628], [10.143, 7.243, 7.492], [4.354, 6.725, 5.555], [9.782, 4.974, 12.195], [8.552, 3.586, 10.339], [6.459, 5.352, 10.157], [9.003, 0.622, 8.212], [7.481, 0.161, 7.782], [2.737, 7.886, 12.392], [4.047, 4.949, 22.283], [5.197, 3.198, 22.708], [8.382, 8.296, 18.712], [5.567, 3.071, 17.248], [0.402, 3.12, 17.148], [2.064, 8.77, 14.074], [10.447, 3.208, 22.712], [9.429, 9.944, 18.374], [8.887, 6.036, 14.471], [9.471, 3.258, 18.724], [2.755, 3.206, 22.658], [4.567, 5.162, 17.406], [5.517, 4.949, 20.894], [5.313, 3.056, 15.307], [6.81, 6.652, 18.97], [5.516, 8.451, 20.891], [10.443, 10.207, 22.706], [5.65, 10.165, 17.546], [8.001, 10.205, 22.657], [8.043, 8.455, 20.7], [5.518, 1.452, 20.889], [7.234, 5.103, 16.734], [2.752, 10.202, 22.654], [1.747, 1.456, 16.943], [1.739, 4.714, 16.895], [2.796, 1.458, 20.699], [6.123, 7.255, 15.223], [2.794, 8.456, 20.694], [0.798, 2.967, 14.992], [5.194, 10.201, 22.704], [5.192, 6.699, 22.706], [4.43, 1.235, 16.953], [5.779, 6.685, 17.112], [1.382, 10.207, 21.181], [3.028, 1.403, 18.574], [8.045, 4.953, 20.702], [10.443, 6.704, 22.708], [4.55, 8.22, 17.515], [8.0, 6.708, 22.657], [9.678, 1.472, 16.973], [6.636, 3.202, 21.182], [8.372, 1.433, 18.535], [1.385, 3.208, 21.183], [6.957, 10.149, 19.103], [9.424, 6.656, 18.604], [8.047, 1.457, 20.701], [6.875, 1.433, 17.274], [8.004, 3.205, 22.658], [2.871, 4.822, 18.516], [4.045, 8.45, 22.28], [9.295, 8.454, 22.285], [8.372, 4.938, 18.58], [6.631, 6.701, 21.182], [9.298, 4.954, 22.286], [2.751, 6.706, 22.65], [4.05, 1.451, 22.282], [1.578, 10.31, 19.014], [0.505, 10.3, 17.073], [6.633, 10.203, 21.182], [0.266, 8.456, 20.895], [4.125, 3.095, 18.699], [6.918, 3.364, 18.954], [2.175, 6.671, 19.041], [2.535, 4.574, 13.778], [9.299, 1.456, 22.286], [2.81, 8.544, 18.555], [0.268, 1.46, 20.895], [2.796, 4.951, 20.697], [1.38, 6.705, 21.178], [1.604, 3.151, 18.98], [4.126, 10.221, 18.918], [0.266, 4.955, 20.893], [0.963, 10.38, 15.054], [6.083, 2.523, 12.76], [7.212, 8.484, 17.066], [0.202, 7.818, 13.279], [9.062, 7.585, 13.881], [2.826, 1.82, 14.433], [1.021, 5.499, 14.82], [6.795, 3.728, 13.479], [4.78, 1.152, 14.413], [8.592, 7.282, 12.263], [8.487, 5.734, 12.725], [2.037, 3.034, 13.869], [7.838, 3.634, 14.592], [5.622, 0.531, 11.163], [8.399, 8.7, 14.67], [1.539, 1.394, 15.183], [3.703, 9.854, 14.196], [3.239, 4.207, 12.425]]}, "structure_after_r2SCAN": {"cell_angstrom": [10.5, 10.5, 28.0], "elements": "O O O O O Si Si Si Si O Si Si O O O O O O O O Si Si O O Si Si O O O O Si O O Si Si O O Si O O Si Si Si Si O Si O O O O O O Si Si O O O Si O O O O O Si O O O O O Si O O Hf O Hf Hf Hf Hf O O O O O O O O O O O Hf O O O O O O O O O O O O O O Hf Hf Hf O O O O O Hf Hf Hf O O O O O Hf Hf Hf Hf Hf Hf O Hf O Hf Hf O O O O O Hf Hf O O Hf O O O O O O O Be O Ce Be Ce O Be Be O O O Be O Be", "tags": "011010011110010011100101011000111100001111111011100001110000000000111001221111211121211221222121121212211212212121211212122122221122111121222112111111111111111111", "positions_angstrom": [[1.5, 6.109, 8.623], [0.23, 1.575, 11.7], [0.168, 7.848, 10.25], [9.453, 1.032, 5.296], [9.7, 4.665, 16.277], [4.208, 8.184, 6.302], [9.647, 2.476, 6.091], [8.44, 4.824, 15.244], [10.005, 8.113, 11.718], [3.856, 9.297, 10.603], [7.244, 4.058, 9.545], [3.072, 6.487, 8.49], [7.533, 4.379, 7.993], [9.748, 9.691, 11.875], [8.498, 3.562, 5.678], [2.8, 2.696, 7.616], [2.145, 1.464, 9.86], [0.716, 3.693, 10.222], [1.955, 8.911, 16.524], [9.347, 2.106, 7.654], [7.524, 4.675, 6.406], [9.876, 4.499, 10.636], [7.769, 8.031, 7.735], [4.551, 4.695, 11.646], [6.704, 9.218, 7.765], [0.101, 6.798, 8.973], [2.169, 7.013, 14.975], [3.265, 4.152, 5.531], [8.193, 6.123, 6.022], [9.105, 8.671, 5.495], [1.384, 2.402, 10.919], [6.931, 5.182, 12.714], [9.356, 0.517, 9.729], [6.613, 1.836, 11.302], [9.963, 10.041, 5.808], [0.976, 9.902, 5.288], [5.645, 8.907, 6.58], [2.952, 1.328, 8.48], [6.409, 2.69, 9.923], [2.439, 2.932, 12.004], [7.128, 8.707, 15.077], [3.855, 7.781, 11.229], [9.462, 0.652, 11.312], [5.812, 5.655, 11.589], [9.629, 5.664, 9.539], [2.338, 2.895, 6.059], [8.048, 1.241, 11.773], [3.487, 6.759, 10.018], [5.322, 7.219, 11.72], [3.351, 7.867, 7.655], [0.69, 3.065, 5.927], [9.98, 10.101, 7.43], [4.397, 5.188, 6.17], [4.963, 10.219, 9.906], [5.988, 9.191, 9.21], [6.244, 10.065, 15.131], [5.934, 4.643, 5.966], [2.359, 10.478, 5.904], [3.961, 5.355, 7.738], [3.424, 9.337, 5.482], [2.252, 0.192, 7.536], [2.692, 1.472, 5.309], [4.458, 0.77, 8.744], [8.807, 7.499, 6.628], [10.143, 7.243, 7.492], [4.354, 6.725, 5.555], [9.855, 5.004, 12.162], [8.582, 3.593, 10.346], [6.566, 5.392, 10.152], [9.003, 0.622, 8.212], [7.481, 0.161, 7.782], [2.771, 7.881, 12.406], [4.234, 5.025, 21.941], [5.384, 3.274, 22.366], [8.528, 8.347, 18.374], [5.739, 3.196, 16.878], [0.551, 3.195, 16.883], [2.114, 8.792, 14.097], [10.634, 3.283, 22.37], [9.586, 9.974, 18.041], [8.92, 6.088, 14.33], [9.637, 3.317, 18.468], [2.942, 3.281, 22.316], [4.686, 5.284, 17.092], [5.704, 5.025, 20.552], [5.539, 3.313, 14.925], [6.982, 6.731, 18.646], [5.703, 8.526, 20.549], [10.63, 10.282, 22.365], [5.805, 10.279, 17.213], [8.188, 10.281, 22.315], [8.23, 8.53, 20.358], [5.705, 1.528, 20.547], [7.321, 5.121, 16.47], [2.939, 10.278, 22.312], [1.873, 1.535, 16.63], [1.848, 4.749, 16.591], [2.983, 1.533, 20.357], [6.256, 7.349, 14.921], [2.981, 8.532, 20.353], [0.886, 3.012, 14.706], [5.381, 10.277, 22.362], [5.379, 6.775, 22.364], [4.594, 1.366, 16.584], [5.925, 6.766, 16.796], [1.569, 10.283, 20.839], [3.194, 1.513, 18.217], [8.232, 5.029, 20.36], [10.63, 6.779, 22.366], [4.731, 8.305, 17.239], [8.187, 6.784, 22.315], [9.819, 1.544, 16.686], [6.822, 3.277, 20.84], [8.492, 1.522, 18.204], [1.572, 3.284, 20.841], [7.119, 10.262, 18.762], [9.586, 6.73, 18.237], [8.234, 1.532, 20.359], [7.024, 1.532, 16.911], [8.191, 3.281, 22.317], [3.003, 4.922, 18.155], [4.232, 8.526, 21.938], [9.482, 8.53, 21.943], [8.543, 4.996, 18.266], [6.818, 6.777, 20.841], [9.485, 5.029, 21.944], [2.938, 6.782, 22.308], [4.237, 1.527, 21.941], [1.729, 10.348, 18.668], [0.626, 10.399, 16.768], [6.82, 10.278, 20.84], [0.453, 8.532, 20.553], [4.281, 3.198, 18.327], [7.085, 3.413, 18.623], [2.302, 6.788, 18.671], [2.67, 4.623, 13.584], [9.486, 1.532, 21.944], [2.989, 8.644, 18.19], [0.455, 1.536, 20.553], [2.983, 5.027, 20.355], [1.567, 6.781, 20.837], [1.776, 3.214, 18.674], [4.286, 10.335, 18.572], [0.453, 5.031, 20.551], [0.971, 10.505, 14.74], [6.093, 2.554, 12.644], [7.317, 8.585, 16.768], [0.265, 7.788, 13.193], [9.147, 7.591, 13.737], [2.938, 1.87, 14.215], [1.016, 5.514, 14.427], [6.624, 3.692, 13.652], [4.849, 1.148, 14.088], [8.649, 7.307, 12.149], [8.482, 5.749, 12.643], [2.167, 3.103, 13.668], [8.027, 3.581, 14.403], [5.617, 0.551, 11.145], [8.576, 8.78, 14.482], [1.588, 1.479, 14.878], [3.761, 9.856, 14.102], [3.321, 4.226, 12.233]]}, "run_times": ["melt and quench of 2 cells with the learned potential PET-MAD, 64 runs (162 atoms): 1,854 to 4,591 s each on 4 vCPUs (AMD EPYC, Intel Xeon).", "r²SCAN relaxation, 128 runs (162 atoms): 320 to 6,192 s each on 16 vCPUs (AMD EPYC, Intel Xeon).", "HSE06 single point, 4 runs (162 atoms): 455 to 1,738 s each on 16 vCPUs (AMD EPYC, Intel Xeon)."]}